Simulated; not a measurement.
{"formula": "Li2BeSiO4", "space_group": "C222_1", "property": "Seebeck coefficient against doping and temperature", "of": {"carriers": "holes"}, "method": {"name": "Boltzmann equation at a constant relaxation time, on r²SCAN's bands with spin–orbit coupling", "program": "The DFT code and BoltzTraP2 26.3.1", "known_error": "In our only tests with gaps over 1 eV in r²SCAN, on three oxides and TiCoSb, whose gaps reach 2.2 eV, it fell short of all 14 measured coefficients, typically by a third."}, "notes": ["BoltzTraP2 interpolated the bands from 139 k-points that symmetry leaves distinct, and misses further points near the edges by about 1 meV.", "Each mass is that of one parabolic band with as many holes and the same conductivity or Seebeck coefficient.", "The values without an axis are for grains of all orientations side by side.", "While one sign of carrier conducts, the coefficient depends on how the relaxation time changes with energy, and not on its length. The second set of values has scattering in proportion to the density of states, which in doped crystals missed measurements by more, nearly always falling short, and sometimes had the wrong sign.", "Doping only moves the Fermi level in the static crystal's bands, which is crude at 10²¹ per cm³. Phonon drag and polarons are left out, and whether the crystal can be so doped or so heated isn't calculated.", "The remaining notes are on the crystal's structure and ground state.", "A real form can lie above another if it is made at high pressure or temperature. DFT can also misrank two forms, as r²SCAN puts rutile above anatase, and hcp Co above bcc.", "The gap in r²SCAN is typically 20 to 30% too narrow, by our tests."], "caution": "Some of these results are doubtful; see the notes after them.", "structure": {"cell": {"a": 6.842, "b": 6.903, "c": 6.091}, "sites": [["Li", "4a", 0.1819, 0, 0], ["Li", "4b", 0, 0.3035, 0.25], ["Be", "4a", 0.8193, 0, 0], ["Si", "4b", 0, 0.68, 0.25], ["O", "8c", 0.0307, 0.1861, 0.5332], ["O", "8c", 0.1868, 0.466, 0.7808]], "relaxed_in": "r²SCAN", "starting_structure": "a calculated one from the Materials Project"}, "values": {"net_doping_per_cm3": [1e+18, 1e+19, 1e+20, 1e+21], "seebeck_coefficient_microvolt_per_K": {"300 K": [620, 423, 235, 116], "600 K": [766, 568, 374, 203], "900 K": [832, 634, 437, 247]}, "seebeck_coefficient_with_scattering_by_density_of_states_microvolt_per_K": {"300 K": [543, 346, 159, 14], "600 K": [655, 457, 262, 92], "900 K": [734, 535, 339, 157]}, "seebeck_coefficient_by_axis_microvolt_per_K": {"a": {"300 K": [620, 422, 234, 107], "600 K": [751, 553, 358, 184], "900 K": [811, 613, 415, 224]}, "b": {"300 K": [607, 410, 221, 92], "600 K": [739, 541, 347, 178], "900 K": [815, 617, 420, 234]}, "c": {"300 K": [629, 432, 246, 139], "600 K": [798, 600, 405, 233], "900 K": [858, 660, 463, 270]}}, "conductivity_over_relaxation_time_1e18_per_ohm_m_s": {"300 K": [0.01, 0.1, 1.0, 7.7], "600 K": [0.0073, 0.073, 0.72, 6.4], "900 K": [0.0056, 0.056, 0.56, 5.2]}, "conductivity_over_relaxation_time_by_axis_1e18_per_ohm_m_s": {"a": {"300 K": [0.015, 0.15, 1.4, 11], "600 K": [0.0099, 0.099, 0.97, 8.2], "900 K": [0.007, 0.07, 0.69, 6.2]}, "b": {"300 K": [0.0064, 0.064, 0.61, 4.0], "600 K": [0.0038, 0.038, 0.37, 3.0], "900 K": [0.0026, 0.026, 0.26, 2.3]}, "c": {"300 K": [0.0099, 0.098, 0.95, 8.2], "600 K": [0.0083, 0.083, 0.82, 7.8], "900 K": [0.0073, 0.073, 0.73, 7.1]}}, "fermi_level_below_the_valence_band_top_eV": {"300 K": [-0.12, -0.06, 0.01, 0.1], "600 K": [-0.32, -0.2, -0.08, 0.06], "900 K": [-0.55, -0.37, -0.19, 0.0]}, "conductivity_mass_in_electron_masses": {"300 K": [2.7, 2.7, 2.8, 3.7], "600 K": [3.8, 3.8, 3.9, 4.4], "900 K": [5.0, 5.0, 5.0, 5.4]}, "seebeck_mass_in_electron_masses": {"300 K": [2.7, 2.7, 2.8, 4.3], "600 K": [4.1, 4.1, 4.2, 4.9], "900 K": [4.6, 4.6, 4.6, 4.7]}, "highest_power_factor_over_relaxation_time_1e10_W_per_m_K2_s": {"300 K": 10, "600 K": 26, "900 K": 32}, "doping_at_that_power_factor_per_cm3": {"300 K": 1e+21, "600 K": 1e+21, "900 K": 1e+21}, "seebeck_coefficient_at_that_power_factor_microvolt_per_K": {"300 K": 116, "600 K": 203, "900 K": 247}, "gap_of_these_bands_eV": 6.58}, "ground_state": {"method": "r²SCAN", "program": "dft", "energy_above_hull_meV_per_atom": 7, "magnetic_order": "none"}, "notes_on_the_results": {"notes": ["The bands have a gap of 6.58 eV, against a gap of 6.58 eV without spin–orbit coupling.", "Within 0.3 eV of their top, the valence bands have maxima at Γ (one valley) and at the zone-boundary point k = (0, 1, 0.5) (one valley, 0.19 eV lower). Here k is in the reciprocal axes of the conventional cell. Valleys with a barrier of under 15 meV between them count as one.", "The highest power factor is sought among the dopings of 10¹⁷ to 10²¹ per cm³ that give the coefficient the carriers' own sign, and leave the Fermi level within 0.5 eV of the gap. At 300, 600 and 900 K it is still rising at one of those limits.", "The remaining notes are on the crystal's structure and ground state.", "The crystal lies 7 meV per atom above another structure of this formula, one from the Materials Project in space group Pc."]}, "run_times": {"this_property": ["r²SCAN+SOC single point with band energies, 3 runs (16 atoms, 72 k-points): from 5 s (bands at 25 k-points) to 30 s (bands at 83 k-points) on 16 vCPUs, summing to 53 s.", "BoltzTraP2, band interpolation and Boltzmann transport (16 atoms, 18 bands, 139 irreducible k-points): 7 s on 4 vCPUs (Intel Xeon).", "BoltzTraP2, band interpolation and search for valleys (16 atoms, 18 bands, 139 irreducible k-points): 3 s on 4 vCPUs (Intel Xeon).", "Together these used 15 vCPU-minutes."]}}